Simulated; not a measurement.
{"formula": "Sr2Cu4BiSb3", "space_group": "P-4m2", "property": "plasma frequency and Fermi velocity", "method": {"name": "r²SCAN", "program": "The DFT code and BoltzTraP2 26.3.1", "known_error": "In our tests on 28 metals, its plasma frequencies missed the measured ones by 13% in the median and were mostly too high, most of all in the magnets Fe and FeSn, at 1.7 and 2.6 times the measured."}, "notes": ["BoltzTraP2 interpolated the bands from 1470 irreducible k-points. The sums over the Fermi surface are at 300 K, without spin–orbit coupling. The plasma frequency is Drude's, unscreened. All electrons are taken to have one mean free path λ, which isn't calculated. Correlations that make electrons heavier are left out."], "values": {"plasma_frequency_eV": 4.62, "rms_fermi_velocity_1e5_m_per_s": 8.04, "resistivity_times_mean_free_path_1e-16_ohm_m2": 20.0, "lowest_plasma_frequency_eV": 2.29, "highest_plasma_frequency_eV": 5.42, "resistivity_times_mean_free_path_along_best_axis_1e-16_ohm_m2": 15.2, "resistivity_times_mean_free_path_along_worst_axis_1e-16_ohm_m2": 55.9}, "structure": {"cell": {"a": 4.591, "c": 10.899}, "sites": [["Sr", "2g", 0, 0.5, 0.2319], ["Cu", "1a", 0, 0, 0], ["Cu", "1b", 0.5, 0.5, 0], ["Cu", "2g", 0, 0.5, 0.6387], ["Bi", "1c", 0.5, 0.5, 0.5], ["Sb", "1d", 0, 0, 0.5], ["Sb", "2g", 0, 0.5, 0.8727]], "relaxed_in": "r²SCAN", "starting_structure": "a calculated one from the Alexandria database"}, "ground_state": {"method": "r²SCAN", "program": "dft", "energy_above_hull_meV_per_atom": 37, "magnetic_order": "none"}, "notes_on_the_results": {"notes": ["The plasma frequency is 5.42 eV in the ab plane and 2.29 along c, with a root mean square of 4.62. On their own k-mesh, these sums have 0.29 states per eV and atom at the Fermi level.", "The resistivity times λ is 15.2 × 10⁻¹⁶ Ω m² in the ab plane and 55.9 along c, with a harmonic mean of 20.0."]}, "run_times": {"this_property": ["r²SCAN single point with band energies (10 atoms, 196 k-points, bands at 40 k-points): 29 s on 4 vCPUs (AMD EPYC).", "r²SCAN single point with band energies, 9 runs (10 atoms, 196 k-points): from 16 s (bands at 98 k-points) to 48 s (bands at 320 k-points) on 16 vCPUs (AMD EPYC), summing to 5.2 min.", "BoltzTraP2, band interpolation and Boltzmann transport, 5 runs (10 atoms, 6 bands): from 8 s (228 irreducible k-points) to 24 s (1,470 irreducible k-points) on 4 vCPUs (AMD EPYC), summing to 65 s.", "Together these used 89 vCPU-minutes."]}}